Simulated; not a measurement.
{"formula": "HfTiO4", "space_group": "P-1", "property": "lattice thermal conductivity", "of": {"temperature_K": 300}, "method": {"name": "the phonons' Boltzmann equation with three-phonon, four-phonon and isotope scattering, and wave-like tunnelling between branches, on forces from r²SCAN", "program": "The DFT code, phono3py 4.13 and FourPhonon 1.3, with our own scripts for the force constants", "known_error": "In our test of r²SCAN near 300 K on 44 crystals that are bonded in three dimensions, it lay typically 13% above single crystals' measured values and 50% above polycrystals', and one in ten was off by a factor of 2."}, "notes": ["The conductivity is the ordered model's. Scattering by disorder is left out, so the disordered alloy's may be several times lower, above all where it mixes unlike masses.", "The conductivity is a mean over directions, for the perfect lattice as it is at 0 K, whether or not that survives to this temperature.", "The force constants were fitted to the forces in 142 randomly displaced supercells, with Born charges found by perturbation theory with r²SCAN.", "The strongest bonds set the cubic forces' share, which says little of a loosely held atom.", "The carriers' medians are weighted by the heat that each mode carries, and that of the free path needn't be the product of the other two. These medians follow whichever modes still carry the heat, so more scattering can raise them.", "Branches are counted from the lowest at each wavevector.", "The phonons' mesh has 729 wavevectors, and a listed mode's share of the heat is that of all its equivalent wavevectors together. The modes nearest Γ also stand for the longer waves that the mesh misses, so their shares, and those of the lowest frequencies, depend on the mesh.", "Tunnelling between branches is in the conductivity, and is left out of the shares of the heat and of the medians. Tunnelling isn't calculated again for any figure in grains, with one isotope or without four-phonon scattering.", "The grains' walls are taken to scatter every phonon.", "Wavevectors q are in the reciprocal axes of the conventional cell.", "The values leave out spin–orbit coupling.", "The remaining notes are on the crystal's structure and ground state.", "In a wide-gap oxide of Ti, V, Nb, Ta, Mo or W, the gap in r²SCAN is typically 0 to 15% below the measured edge of absorption, by our tests."], "structure": {"cell": {"a": 4.88, "b": 5.021, "c": 5.354, "alpha": 94.65, "beta": 92.22, "gamma": 94.22}, "sites": [["Hf", "2i", 0.0248, 0.2801, 0.2184], ["Ti", "2i", 0.473, 0.2427, 0.6911], ["O", "2i", 0.218, 0.0831, 0.8826], ["O", "2i", 0.2474, 0.5915, 0.0779], ["O", "2i", 0.2557, 0.524, 0.5628], ["O", "2i", 0.291, 0.0434, 0.3849]], "relaxed_in": "r²SCAN", "starting_structure": "an ordered model of a disordered alloy, made by putting other elements into a structure from the Materials Project or the Crystallography Open Database and relaxing it with the learned potential PET-OMat"}, "values": {"conductivity_W_per_m_K": 5.4, "conductivity_by_axis_W_per_m_K": {"a": 5.7, "b": 6.0, "c": 4.4}, "principal_conductivities_W_per_m_K": [4.0, 6.0, 6.2], "isotopically_pure_conductivity_W_per_m_K": 5.4, "conductivity_in_100_nm_grains_W_per_m_K": 4.0, "lattice_thermal_diffusivity_mm2_per_s": 1.9, "isochoric_heat_capacity_MJ_per_m3_K": 2.83, "heat_carriers": {"median_free_path_nm": 25, "median_speed_km_per_s": 3.0, "median_lifetime_ps": 7.1, "percent_of_heat_capacity_that_carries_half_the_heat": 0.84}, "frequency_below_which_heat_is_carried_cm-1": {"50%": 69, "90%": 299}, "percent_of_heat_by_frequency_cm-1": {"0 to 50": 26, "50 to 100": 43, "100 to 150": 10, "150 to 200": 5, "200 to 250": 4, "250 to 300": 3, "300 to 350": 2, "350 to 400": 2, "400 to 450": 1, "over 450": 5}, "percent_of_heat_by_branch": {"1": 20, "2": 28, "3": 25, "4": 2, "5": 2, "6": 4, "7 to 36": 19}, "modes_that_carry_the_most_heat": [{"branch": 3, "at": "q = (1/9, 0, 0)", "equivalent_wavevectors": 2, "frequency_cm-1": 53, "speed_km_per_s": 6.7, "lifetime_ps": 28, "percent_of_heat": 4.2}, {"branch": 3, "at": "q = (0, 1/9, 0)", "equivalent_wavevectors": 2, "frequency_cm-1": 51, "speed_km_per_s": 6.6, "lifetime_ps": 21, "percent_of_heat": 3.0}, {"branch": 2, "at": "q = (0, 1/9, 0)", "equivalent_wavevectors": 2, "frequency_cm-1": 28, "speed_km_per_s": 3.8, "lifetime_ps": 44, "percent_of_heat": 2.0}, {"branch": 2, "at": "q = (0, 1/9, −1/9)", "equivalent_wavevectors": 2, "frequency_cm-1": 39, "speed_km_per_s": 4.3, "lifetime_ps": 35, "percent_of_heat": 1.9}, {"branch": 3, "at": "q = (0, 0, 1/9)", "equivalent_wavevectors": 2, "frequency_cm-1": 43, "speed_km_per_s": 6.3, "lifetime_ps": 15, "percent_of_heat": 1.8}, {"branch": 2, "at": "q = (1/9, 0, 0)", "equivalent_wavevectors": 2, "frequency_cm-1": 27, "speed_km_per_s": 3.5, "lifetime_ps": 36, "percent_of_heat": 1.5}, {"branch": 1, "at": "q = (0, 0, 1/9)", "equivalent_wavevectors": 2, "frequency_cm-1": 18, "speed_km_per_s": 3.9, "lifetime_ps": 34, "percent_of_heat": 1.5}, {"branch": 2, "at": "q = (1/9, 0, 1/9)", "equivalent_wavevectors": 2, "frequency_cm-1": 41, "speed_km_per_s": 3.8, "lifetime_ps": 36, "percent_of_heat": 1.4}], "heat_capacity_weighted_anharmonic_linewidth_percent_of_frequency": 2.3, "cubic_forces_at_classical_thermal_displacements_percent_of_harmonic": 13, "four_phonon_percent_of_heat_carrying_phonons_scattering": 4, "tunnelling_percent_of_conductivity": 8}, "ground_state": {"method": "r²SCAN", "program": "dft", "energy_above_hull_meV_per_atom": 16, "magnetic_order": "none"}, "notes_on_the_results": {"notes": ["The direction of the lowest principal value lies 25° from c.", "The conductivity would be 4% higher without four-phonon scattering, and 1% lower in the relaxation-time approximation.", "Our own correction for the longest sound waves, which phono3py's mesh samples poorly, gives 14% of the conductivity.", "A separate calculation of its harmonic spectrum, by frozen waves, found no imaginary mode at its own wavevectors."]}, "run_times": {"this_property": ["Drawing of randomly displaced supercells: 2 s on 4 vCPUs (AMD EPYC).", "r²SCAN single point, 54 runs: from 9 s (60 atoms, 2×2×2 k-mesh) to 17 s (60 atoms, 12 k-points) on 16 vCPUs (AMD EPYC), summing to 11 min.", "r²SCAN single point, 92 runs: from 8 s (36 atoms, 2×2×2 k-mesh) to 31 s (60 atoms, 6 k-points) on 4 vCPUs, summing to 28 min.", "r²SCAN DFPT permittivity and Born charges with their ground state (12 atoms, 80 k-points, 80-point k-mesh for the density and further k-points of its own for the field's response): 7 s on 16 vCPUs (AMD EPYC).", "phono3py and FourPhonon, phonon Boltzmann transport with three-phonon scattering and randomly sampled four-phonon processes, after a fit of force constants to given forces (12 atoms, 729 three-phonon q-points): 9.3 min on 16 vCPUs (Intel Xeon).", "Together these used 7.3 vCPU-hours."]}}